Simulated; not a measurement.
{"formula": "La2Ni2In", "space_group": "P4/mbm", "property": "surface energy and work function", "of": {"face": "(1 1 0)", "terminations": ["half a plane of La, with 2 In at 0.78 Å beneath it as cut", "half a plane of La, with Ni at 0.66 Å beneath it as cut"]}, "method": {"name": "r²SCAN on a slab", "program": "dft", "known_error": "In our r²SCAN tests, work functions were 0.2 eV too low on average and up to 0.7 (37 faces of 16 crystals), and five elements' mean surface energies within 21% of measurement; compounds' are untested."}, "notes": ["The slab has no spin, so any moment that Ni would take up at the face is left out.", "The surface stress is rough: in our test on one face of a metal, it went from 0.8 to 1.9 N/m with the mesh and the thickness.", "The cut leaves half of one plane on each side, and a face that ends in a whole plane can have very different values.", "The slab's two sides differ, so its energy and stress are their means, and any pair of numbers is in the order of the terminations.", "The slab is bare and stoichiometric. A learned potential (PET-OMat) chose its cut and starting positions, from which r²SCAN relaxed it, with its middle held. A reconstruction may have been missed, and no other thickness was tried.", "The remaining notes are on the crystal's structure and ground state.", "A real form can lie above another if it is made at high pressure or temperature. DFT can also misrank two forms, as r²SCAN puts rutile above anatase, and hcp Co above bcc."], "structure": {"cell": {"a": 7.615, "c": 3.889}, "sites": [["La", "4g", 0.1779, 0.6779, 0], ["Ni", "4h", 0.3834, 0.8834, 0.5], ["In", "2b", 0, 0, 0.5]], "relaxed_in": "r²SCAN", "starting_structure": "a calculated one from the Materials Project", "slab": {"atoms": 60, "thickness_A": 16.2, "surface_cell": {"a": 3.89, "b": 21.54, "gamma": 90.0}}}, "values": {"mean_surface_energy_J_per_m2": 1.08, "work_function_eV": [3.43, 3.18], "mean_tensile_surface_stress_averaged_over_directions_N_per_m": 0.9, "outer_atoms_move_out_from_slab_middle_A": [{"La": -0.07}, {"La": -0.37}]}, "ground_state": {"method": "r²SCAN", "program": "dft", "energy_above_hull_meV_per_atom": 16, "magnetic_order": "none"}, "notes_on_the_results": {"notes": ["The cut breaks 14.3 La–In (3.41 Å), 11.9 La–Ni (2.95 to 3.01 Å), 10.7 La–La (3.83 to 3.96 Å) and 9.6 Ni–In (3.05 Å) bonds per nm², for the two new faces together.", "Another cut of this face gives 1.02 J/m², as the mean of its two sides.", "The remaining notes are on the crystal's structure and ground state.", "The crystal's relaxation began in space group Pbam with 10 atoms in the primitive cell, and ended within 0.03 Å of the higher symmetry of space group P4/mbm.", "The crystal lies 16 meV per atom above another structure of this formula, one built by analogy with a form of Sm₂Ni₂In, in space group Cmmm."]}, "run_times": {"this_property": ["The learned potential PET-OMat, first guess at the structure, which DFT may not use (10 atoms): 9 s on 4 vCPUs (Intel Xeon).", "The learned potential PET-OMat, screening and relaxations of candidate slabs, 3 runs (at most 112 atoms): from 57 s (1 face) to 4.3 min (11 faces) on 16 vCPUs (AMD EPYC), summing to 6.2 min.", "r²SCAN relaxation in a fixed cell, 5 runs (cell with vacuum): from 59 s (40 atoms, 20 k-points, 5 steps) to 4.2 min (40 atoms, 30 k-points, 6 steps) on 16 vCPUs, summing to 11 min.", "r²SCAN single point, 10 runs: from 27 s (20 atoms, 504 k-points) to 4.7 min (60 atoms, 42 k-points, cell with vacuum) on 16 vCPUs, summing to 14 min.", "Together these used 8.3 vCPU-hours.", "These runs were for 5 cuts of its faces together."]}}